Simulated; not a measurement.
{"formula": "Ta2NbC3", "space_group": "Immm", "property": "surface energy and work function", "of": {"face": "(1 0 1)", "termination": "TaC, with NbC at 1.00 Å beneath it as cut"}, "method": {"name": "r²SCAN on a slab", "program": "dft", "known_error": "In our r²SCAN tests, work functions were 0.2 eV too low on average and up to 0.7 (37 faces of 16 crystals), and five elements' mean surface energies within 21% of measurement; compounds' are untested."}, "notes": ["The surface stress is rough: in our test on one face of a metal, it went from 0.8 to 1.9 N/m with the mesh and the thickness.", "The cut breaks 22.4 Ta–Ta (3.13 to 3.17 Å), 17.9 Ta–C (2.22 to 2.23 Å), 17.9 Ta–Nb (3.15 Å), 9.0 Nb–C (2.25 Å) and 4.5 Nb–Nb (3.16 Å) bonds per nm², for the two new faces together.", "The slab is bare and stoichiometric. A learned potential (PET-OMat) chose its cut and starting positions, from which r²SCAN relaxed it. A reconstruction may have been missed, and no other thickness was tried.", "The values leave out spin–orbit coupling."], "values": {"surface_energy_J_per_m2": 2.55, "work_function_eV": 3.75, "tensile_surface_stress_averaged_over_directions_N_per_m": 0.9, "outer_atoms_move_out_from_slab_middle_A": {"C": 0.02, "Ta": -0.22}}, "structure": {"cell": {"a": 3.159, "b": 4.468, "c": 9.486}, "sites": [["Ta", "4i", 0, 0, 0.3349], ["Nb", "2a", 0, 0, 0], ["C", "2d", 0.5, 0, 0.5], ["C", "4j", 0.5, 0, 0.1697]], "relaxed_in": "r²SCAN", "starting_structure": "a calculated one from the Alexandria database", "slab": {"atoms": 30, "thickness_A": 15.0, "surface_cell": {"a": 4.47, "b": 5.48, "gamma": 114.1}}}, "ground_state": {"method": "r²SCAN", "program": "dft", "energy_above_hull_meV_per_atom": 13, "magnetic_order": "none"}, "run_times": {"this_property": ["The learned potential PET-OMat, first guess at the structure, which DFT may not use (6 atoms): 10 s on 4 vCPUs (AMD EPYC).", "The learned potential PET-OMat, screening and relaxations of candidate slabs, 3 runs (at most 112 atoms): from 32 s (1 face) to 97 s (14 faces) on 16 vCPUs, summing to 2.9 min.", "r²SCAN relaxation in a fixed cell (30 atoms, 81 k-points, cell with vacuum, 6 steps): 25 s on 16 vCPUs (AMD EPYC).", "r²SCAN single point (30 atoms, 104 k-points, cell with vacuum): 21 s on 16 vCPUs (AMD EPYC).", "r²SCAN single point (6 atoms, 3,016 k-points): 69 s on 4 vCPUs (Intel Xeon Platinum 8488C).", "r²SCAN relaxation in a fixed cell, 2 runs (cell with vacuum, 6 steps): 30 s (30 atoms, 81 k-points) and 33 s (36 atoms, 54 k-points) on 16 vCPUs (AMD EPYC).", "r²SCAN single point, 4 runs: from 12 s (6 atoms, 3,718 k-points) to 31 s (12 atoms, 1,638 k-points) on 16 vCPUs (AMD EPYC), summing to 1.7 min.", "Together these used 1.8 vCPU-hours.", "These runs were for 3 cuts of its faces together."]}}